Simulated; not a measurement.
{"formula": "Cs3AsSe4", "space_group": "Pnma", "property": "band gap", "method": {"name": "HSE06, without phonons or spin–orbit coupling, but for the values that name the coupling", "program": "dft", "known_error": "In our tests on 150 semiconductors to which it gave 1 to 4 eV, HSE06 missed the measured gap by 0.3 eV on average, and was up to about 1 eV too narrow in ionic ones."}, "structure": {"cell": {"a": 9.973, "b": 11.903, "c": 10.132}, "sites": [["Cs", "4c", 0.1548, 0.25, 0.0959], ["Cs", "8d", 0.0389, 0.5391, 0.3018], ["As", "4c", 0.2277, 0.25, 0.5263], ["Se", "4c", 0.0143, 0.25, 0.4308], ["Se", "4c", 0.2088, 0.25, 0.7544], ["Se", "8d", 0.1606, 0.5878, 0.962]], "relaxed_in": "r²SCAN+rVV10", "starting_structure": "a calculated one from the Materials Project"}, "values": {"band_gap_eV": 2.46, "gap_type": "direct", "valence_top_at": "Γ", "conduction_bottom_at": "Γ", "least_direct_gap_eV": 2.46, "band_gap_with_spin_orbit_eV": 2.43}, "ground_state": {"method": "r²SCAN+rVV10", "program": "dft", "energy_above_hull_meV_per_atom": 0, "band_gap_eV": 1.79, "magnetic_order": "none"}, "notes_on_the_results": {"notes": ["The gap with spin–orbit coupling is HSE06's, less the 0.03 eV that the coupling takes from the gap in r²SCAN on this structure."]}, "run_times": {"this_property": ["HSE06 single point with band energies (32 atoms, 4 k-points, bands at 5 k-points): 38 s on 32 vCPUs (AMD EPYC).", "r²SCAN single point (32 atoms, 8 k-points): 25 s on 4 vCPUs (AMD EPYC).", "r²SCAN single point (32 atoms, 36 k-points): 17 s on 16 vCPUs (AMD EPYC).", "r²SCAN single point with band energies, 2 runs (32 atoms, 8 k-points): 20 s (bands at 18 k-points) and 36 s (bands at 46 k-points) on 16 vCPUs (AMD EPYC).", "r²SCAN+SOC single point with band energies (32 atoms, 8 k-points, with a search for the band edges over many further k-points): 63 s on 16 vCPUs (AMD EPYC).", "Together these used 58 vCPU-minutes.", "Of these, the runs added for a study of the band edges with spin–orbit coupling (methods run: r²SCAN, r²SCAN+SOC) used 38 vCPU-minutes.", "A calculation may also rest on runs that weren't added for it."]}}